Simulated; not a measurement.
{"material": "amorphous Zr₀.₆Al₀.₄O₁.₈ on 4H-SiC", "family": "amorphous insulators on GaN and silicon carbide", "design": {"channel": "4H-SiC", "host": "Zr", "guest": "Al", "share": 0.4, "nitrogen": 0}, "what": "one cell of amorphous Zr₀.₆Al₀.₄O₁.₈", "formula": "Al16Zr24O72", "method": "Quenched from the melt with the learned potential PET-MAD, which also gave the vibrations, and relaxed with its cell in r²SCAN (our DFT code). The gap with vibrations is from one snapshot, so its difference from the gap at rest is noisy. A gap is at Γ. It passes over one filled level for every 20 anions, and up to as many empty ones that are spread over fewer than ten atoms. The optical permittivity is from r²SCAN in VASP.", "check_against_measurements": {"summary": "Barriers for holes were compared with 18 photoemission values from three groups, mostly of simple oxides on GaN. A change of insulator within one group's values was 0.63 eV off, against 1.03 eV for predicting no change, but among the metal oxides alone it was hardly better than predicting no change. Barriers for electrons failed the same check (1.6 eV off, no better than no change), and oxynitrides, the interface's own dipole and the other properties are unchecked.", "properties": {"barrier for holes": {"bar": "missed, with an error in a change of 0.63 eV, where 0.5 was allowed and predicting no change gives 1.03", "least_change_taken_as_resolved": "0.65 eV"}}, "failed": {"barrier for electrons": "an error in a change of 1.63 eV, against a bar of 0.50 and 1.60 for predicting no change"}}, "known_limit": "Against 12 measured cases on GaN and SiC, ten of this method's conduction edges were within about 0.8 eV, as often high as low. MgO's was about 3 eV too low, and that of an oxide of Al and Ti 1.5 eV too high. So a change in the barrier for electrons between insulators was no better than predicting none.", "caveats": ["By our own rule, a cell is partly crystallised if its cations' strongest Bragg peak is over half a perfect crystal's. Glassy ones have 0.15 to 0.4 of it, and some lie between.", "The hybrid's gaps of these glasses can miss those of real films by about 2 eV either way. Silica's is 9.9 eV against a measured 8.9 (Afanas'ev and Stesmans, 2000), and MgO's barriers on GaN are 2.3 eV for holes and 0.1 for electrons, against a measured 1.2 and 2.8 (Supardan and colleagues, 2019)."], "quench_ps": 14.1, "partly_crystallised": false, "density_g_cm3": 4.586, "optical_permittivity_zz": 3.944, "gap_ev": {"r2scan": 4.356, "hse06": 5.462, "dielectric_dependent_pbe0": 6.267, "dielectric_dependent_pbe0_with_vibrations": 6.061}, "cations": {"Al": {"anions_around": 4.75, "median_bond_angstrom": 1.816}, "Zr": {"anions_around": 6.5, "median_bond_angstrom": 2.132}}, "largest_force_left_ev_angstrom": 0.024, "structure_from_learned_potential": {"lattice_angstrom": [[11.12, 0.0, 0.0], [0.0, 11.12, 0.0], [0.0, 0.0, 11.12]], "sites_fractional": [["O", 0.5736, 0.0662, 0.0808], ["O", 0.9048, 0.7723, 0.8419], ["O", 0.8041, 0.0668, 0.163], ["O", 0.3797, 0.2178, 0.1666], ["Zr", 0.9104, 0.9587, 0.8651], ["Zr", 0.0317, 0.0111, 0.1329], ["Al", 0.6354, 0.9112, 0.8042], ["Zr", 0.8412, 0.4285, 0.0589], ["O", 0.5649, 0.5677, 0.561], ["O", 0.2706, 0.8928, 0.5176], ["O", 0.1342, 0.4874, 0.7768], ["Zr", 0.648, 0.7294, 0.4894], ["O", 0.7561, 0.9485, 0.701], ["O", 0.8108, 0.6171, 0.0164], ["O", 0.9633, 0.946, 0.2975], ["Zr", 0.7879, 0.0043, 0.329], ["Al", 0.4415, 0.1472, 0.0429], ["O", 0.8222, 0.4762, 0.2314], ["O", 0.9837, 0.8387, 0.5242], ["Al", 0.8963, 0.5899, 0.5235], ["O", 0.3561, 0.7187, 0.6589], ["Al", 0.8721, 0.9363, 0.5874], ["O", 0.1726, 0.3844, 0.297], ["Zr", 0.4603, 0.6895, 0.8109], ["O", 0.0496, 0.6376, 0.9418], ["O", 0.6337, 0.2718, 0.1925], ["Zr", 0.9815, 0.3246, 0.27], ["O", 0.7125, 0.8536, 0.2338], ["O", 0.5063, 0.2797, 0.9795], ["O", 0.662, 0.4547, 0.041], ["O", 0.325, 0.7273, 0.9427], ["O", 0.4796, 0.5618, 0.9584], ["O", 0.6142, 0.6281, 0.3404], ["Al", 0.7022, 0.1645, 0.0991], ["O", 0.4419, 0.0407, 0.5819], ["O", 0.2961, 0.5201, 0.4786], ["O", 0.8172, 0.3589, 0.731], ["O", 0.7515, 0.2518, 0.9737], ["O", 0.0053, 0.0943, 0.9731], ["Zr", 0.2711, 0.9018, 0.9465], ["Zr", 0.1405, 0.9047, 0.6666], ["Zr", 0.7051, 0.5079, 0.6767], ["O", 0.0246, 0.4557, 0.1325], ["Zr", 0.3424, 0.8465, 0.3285], ["O", 0.0919, 0.1721, 0.2193], ["O", 0.8112, 0.2621, 0.3633], ["O", 0.4788, 0.8242, 0.4523], ["O", 0.2725, 0.225, 0.4698], ["Zr", 0.763, 0.6506, 0.2228], ["O", 0.3696, 0.2281, 0.7506], ["Zr", 0.1386, 0.4855, 0.9965], ["Al", 0.6516, 0.2556, 0.3492], ["Zr", 0.9976, 0.774, 0.3542], ["O", 0.8499, 0.1414, 0.8156], ["O", 0.5722, 0.0679, 0.7765], ["O", 0.5283, 0.8385, 0.9081], ["O", 0.9335, 0.5542, 0.6953], ["Zr", 0.2537, 0.2142, 0.285], ["Al", 0.6459, 0.595, 0.9719], ["O", 0.8309, 0.6852, 0.3955], ["Zr", 0.1975, 0.5647, 0.322], ["Zr", 0.6139, 0.8832, 0.0795], ["O", 0.3689, 0.0622, 0.9333], ["Al", 0.3014, 0.0615, 0.5001], ["O", 0.4662, 0.4789, 0.198], ["O", 0.9485, 0.8818, 0.0368], ["O", 0.6445, 0.6247, 0.8146], ["Zr", 0.4068, 0.3705, 0.8444], ["O", 0.8511, 0.0739, 0.5051], ["O", 0.9727, 0.3687, 0.9128], ["O", 0.9048, 0.2651, 0.1177], ["Zr", 0.6316, 0.0393, 0.5689], ["Al", 0.4062, 0.0763, 0.7678], ["O", 0.3686, 0.6506, 0.3054], ["O", 0.0233, 0.2544, 0.4391], ["Al", 0.0075, 0.6655, 0.7868], ["O", 0.6886, 0.2061, 0.6074], ["O", 0.5899, 0.3843, 0.7693], ["O", 0.5463, 0.3527, 0.4091], ["Zr", 0.482, 0.5128, 0.3984], ["Al", 0.542, 0.3737, 0.1092], ["Zr", 0.8647, 0.2656, 0.5466], ["Al", 0.9338, 0.7261, 0.0124], ["Al", 0.4088, 0.8632, 0.6034], ["Al", 0.9144, 0.2176, 0.945], ["O", 0.6116, 0.6928, 0.0961], ["O", 0.1725, 0.0795, 0.5988], ["O", 0.9812, 0.9791, 0.6967], ["O", 0.7718, 0.6688, 0.6057], ["Al", 0.9872, 0.41, 0.7537], ["O", 0.7301, 0.9277, 0.9385], ["O", 0.1928, 0.9444, 0.1035], ["Zr", 0.685, 0.23, 0.7944], ["O", 0.3283, 0.934, 0.7471], ["O", 0.1217, 0.906, 0.8538], ["O", 0.5562, 0.8354, 0.6747], ["O", 0.032, 0.2963, 0.6529], ["Al", 0.1319, 0.2248, 0.552], ["O", 0.1218, 0.716, 0.688], ["O", 0.7295, 0.8963, 0.4815], ["O", 0.0426, 0.5909, 0.4369], ["O", 0.233, 0.5806, 0.1306], ["Zr", 0.4053, 0.6443, 0.1123], ["O", 0.3088, 0.0334, 0.3399], ["O", 0.6315, 0.0989, 0.3882], ["Zr", 0.2395, 0.5779, 0.648], ["O", 0.4283, 0.8355, 0.1602], ["O", 0.1745, 0.7617, 0.3187], ["O", 0.3751, 0.5223, 0.7502], ["O", 0.9365, 0.7094, 0.1855], ["O", 0.8194, 0.4484, 0.5201], ["O", 0.2753, 0.3805, 0.9658]]}, "structure_after_r2scan": {"lattice_angstrom": [[11.09, -0.095, 0.205], [-0.095, 11.226, -0.051], [0.205, -0.051, 10.979]], "sites_fractional": [["O", 0.5684, 0.0641, 0.0826], ["O", 0.9017, 0.7722, 0.8431], ["O", 0.8017, 0.0669, 0.1599], ["O", 0.3951, 0.2348, 0.1617], ["Zr", 0.9021, 0.9603, 0.8652], ["Zr", 0.0347, 0.0126, 0.1243], ["Al", 0.6305, 0.9124, 0.8046], ["Zr", 0.8309, 0.423, 0.0701], ["O", 0.5644, 0.5717, 0.5682], ["O", 0.2748, 0.8943, 0.5167], ["O", 0.1328, 0.4872, 0.7767], ["Zr", 0.6491, 0.731, 0.4969], ["O", 0.7575, 0.9479, 0.7025], ["O", 0.8091, 0.6104, 0.019], ["O", 0.9635, 0.9469, 0.292], ["Zr", 0.7873, 0.0005, 0.3251], ["Al", 0.4428, 0.145, 0.0374], ["O", 0.8037, 0.4819, 0.2362], ["O", 0.9858, 0.8432, 0.5204], ["Al", 0.8961, 0.5908, 0.5195], ["O", 0.3573, 0.7194, 0.6624], ["Al", 0.8754, 0.9405, 0.5857], ["O", 0.1789, 0.3814, 0.2957], ["Zr", 0.4639, 0.6827, 0.8079], ["O", 0.048, 0.6396, 0.9393], ["O", 0.6361, 0.2715, 0.1957], ["Zr", 0.9923, 0.3163, 0.2673], ["O", 0.707, 0.8548, 0.2323], ["O", 0.5129, 0.2729, 0.9679], ["O", 0.6525, 0.4482, 0.0424], ["O", 0.3231, 0.7182, 0.9408], ["O", 0.4775, 0.5561, 0.9577], ["O", 0.6113, 0.6335, 0.3443], ["Al", 0.6977, 0.1598, 0.1021], ["O", 0.4469, 0.0427, 0.5804], ["O", 0.2946, 0.5196, 0.4795], ["O", 0.8168, 0.3602, 0.7371], ["O", 0.7524, 0.2527, 0.9814], ["O", 0.0051, 0.0952, 0.9652], ["Zr", 0.2768, 0.8938, 0.9401], ["Zr", 0.1401, 0.9038, 0.6661], ["Zr", 0.7073, 0.5077, 0.677], ["O", 0.0205, 0.4572, 0.1407], ["Zr", 0.3436, 0.8443, 0.3323], ["O", 0.1028, 0.1701, 0.2142], ["O", 0.8193, 0.2679, 0.3649], ["O", 0.4806, 0.8227, 0.4518], ["O", 0.2779, 0.2267, 0.4694], ["Zr", 0.7591, 0.6538, 0.2214], ["O", 0.3704, 0.2277, 0.7488], ["Zr", 0.1325, 0.4877, 0.9949], ["Al", 0.659, 0.2608, 0.3533], ["Zr", 0.9981, 0.7764, 0.3483], ["O", 0.8434, 0.1418, 0.8188], ["O", 0.5722, 0.0677, 0.7769], ["O", 0.5173, 0.8408, 0.9071], ["O", 0.9325, 0.5532, 0.6966], ["Zr", 0.2616, 0.2151, 0.2847], ["Al", 0.6443, 0.5871, 0.9738], ["O", 0.8312, 0.6872, 0.3944], ["Zr", 0.1976, 0.5626, 0.3221], ["Zr", 0.6046, 0.8797, 0.0817], ["O", 0.3655, 0.0619, 0.9323], ["Al", 0.3087, 0.0644, 0.4991], ["O", 0.4606, 0.4759, 0.2036], ["O", 0.9429, 0.8847, 0.0348], ["O", 0.6474, 0.625, 0.8174], ["Zr", 0.4057, 0.3708, 0.8422], ["O", 0.8503, 0.0762, 0.5065], ["O", 0.9713, 0.3711, 0.9155], ["O", 0.9113, 0.2628, 0.1172], ["Zr", 0.6389, 0.0438, 0.5723], ["Al", 0.4066, 0.0782, 0.7646], ["O", 0.3685, 0.6527, 0.3058], ["O", 0.0301, 0.2475, 0.4399], ["Al", 0.0039, 0.6676, 0.7846], ["O", 0.6911, 0.2096, 0.613], ["O", 0.5885, 0.3869, 0.7668], ["O", 0.5539, 0.3588, 0.4143], ["Zr", 0.4825, 0.5135, 0.4006], ["Al", 0.5301, 0.3612, 0.1167], ["Zr", 0.8681, 0.2665, 0.5493], ["Al", 0.9307, 0.7281, 0.0097], ["Al", 0.4108, 0.8632, 0.6039], ["Al", 0.9152, 0.2185, 0.9455], ["O", 0.6078, 0.6912, 0.0943], ["O", 0.1767, 0.0797, 0.5999], ["O", 0.9823, 0.9811, 0.6974], ["O", 0.775, 0.6692, 0.6071], ["Al", 0.9842, 0.4119, 0.7556], ["O", 0.7225, 0.9251, 0.9382], ["O", 0.193, 0.9418, 0.0978], ["Zr", 0.6809, 0.236, 0.8046], ["O", 0.3306, 0.9355, 0.7441], ["O", 0.1255, 0.8985, 0.8525], ["O", 0.5584, 0.8344, 0.6724], ["O", 0.0315, 0.2964, 0.6551], ["Al", 0.1345, 0.2224, 0.5547], ["O", 0.1196, 0.7156, 0.6808], ["O", 0.7313, 0.898, 0.4813], ["O", 0.0401, 0.5921, 0.4311], ["O", 0.23, 0.579, 0.1315], ["Zr", 0.4028, 0.6413, 0.1109], ["O", 0.317, 0.0366, 0.3361], ["O", 0.6391, 0.1042, 0.3899], ["Zr", 0.24, 0.5786, 0.6503], ["O", 0.4254, 0.8338, 0.1558], ["O", 0.1759, 0.7614, 0.3186], ["O", 0.3744, 0.5205, 0.749], ["O", 0.935, 0.713, 0.1805], ["O", 0.8211, 0.4484, 0.522], ["O", 0.2697, 0.3817, 0.9661]]}, "run_times": ["r²SCAN and HSE06 on the channel's crystal in our DFT code (8 atoms): 8 s on 16 vCPUs (Intel Xeon).", "melt, quench and vibrations of the glass with PET-MAD, 6 runs (112 atoms): 2,454 to 3,212 s each on 4 vCPUs (AMD EPYC).", "r²SCAN relaxation of the glass in our DFT code, 6 runs (112 atoms): 98 to 473 s each on 16 vCPUs (AMD EPYC, Intel Xeon).", "levels of the glass in our DFT code, once with HSE06 and twice with dielectric-dependent PBE0, 6 runs (112 atoms): 279 to 484 s each on 16 vCPUs (AMD EPYC, Intel Xeon).", "melt and quench of the insulator on the channel with PET-MAD, 10 runs (278 atoms): 1,175 to 3,281 s each on 16 vCPUs (AMD EPYC, Intel Xeon).", "r²SCAN relaxation of the stack in our DFT code, 10 runs (374 atoms): 157 to 358 s each on 16 vCPUs (AMD EPYC, Intel Xeon)."]}